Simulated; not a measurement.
{"formula": "VMo3Se8", "space_group": "P-6m2", "property": "Bader charges", "method": {"name": "r²SCAN+rVV10, with Bader's analysis of the density", "program": "our DFT code", "known_error": "In our tests on over 100 crystals, our DFT code's and VASP's mean charges of an element differed by 0.01 e in the median, and by about 0.3 e at most, in perchlorates, where our DFT code's match a calculation with all the electrons."}, "notes": ["Sites are numbered by element in the order of the structure's list, and are given only where an element's atoms differ by 0.05 e or more.", "A Bader charge is not an oxidation state: in a salt it's usually smaller, and in an alloy it also counts how the atoms share the space.", "Our own script averages the atoms' charges, and gives any maximum of the density on a bond between two like atoms of a non-metal or metalloid to those atoms.", "Electrons between the atoms, as in an electride, count as an atom's unless the density has a maximum there.", "The remaining notes are on the crystal's structure and ground state.", "r²SCAN+rVV10 can give a metal moments that are too large, or that the real one lacks, and can choose the wrong order."], "caution": "The crystal's structure or ground state is in some doubt; see the notes after the results.", "values": {"mean_charges_e": {"V": 1.36, "Mo": 1.06, "Se": -0.57}, "charges_of_unlike_sites_e": {"Se1": -0.53, "Se2": -0.68, "Se3": -0.53, "Se4": -0.53}, "mean_basin_volumes_Å3": {"V": 9.8, "Mo": 13.9, "Se": 24.6}}, "structure": {"cell": {"a": 3.315, "c": 26.051}, "sites": [["V", "1a", 0, 0, 0], ["Mo", "1d", "1/3", "2/3", 0.5], ["Mo", "2g", 0, 0, 0.2496], ["Se", "2g", 0, 0, 0.4365], ["Se", "2h", "1/3", "2/3", 0.0609], ["Se", "2i", "2/3", "1/3", 0.1862], ["Se", "2i", "2/3", "1/3", 0.3131]], "relaxed_in": "r²SCAN+rVV10", "starting_structure": "a calculated one, made by putting other elements into a structure from the Materials Project or the Crystallography Open Database and relaxing it with the learned potential PET-OMat"}, "ground_state": {"method": "r²SCAN+rVV10", "program": "our DFT code", "energy_above_hull_meV_per_atom": 3, "magnetic_order": "ferromagnetic", "kind_of_order_is_decided_in_this_method": false}, "notes_on_the_results": {"notes": ["The remaining notes are on the crystal's structure and ground state.", "The magnetic order is undecided, since the lowest states are too close to rank with confidence.", "The V ions lie on a symmetry axis and, by a rough count from the net moment, may have their d level partly filled, and no run started from a Jahn–Teller distortion that alternates from ion to ion. So r²SCAN+rVV10 could have missed a gap that needs such a distortion, or an order of the orbitals or charges.", "The ground state's bands, in r²SCAN+rVV10, touch or overlap only slightly, and that functional can close a real gap."]}, "run_times": {"this_property": ["Our DFT code, r²SCAN+rVV10 single point with Bader charges (12 atoms, 450 k-points, spin-polarised): 59 s on 16 vCPUs (AMD EPYC)."]}}